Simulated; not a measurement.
{"material": "amorphous Si₁O₁.₄₅N₀.₃₆ on Si", "family": "amorphous insulators on silicon, germanium and other cubic channels", "design": {"channel": "Si", "host": "Si", "guest": null, "share": 0.3, "nitrogen": 0.2}, "what": "one periodic stack of amorphous Si₁O₁.₄₅N₀.₃₆ and Si(001), with two interfaces", "formula": "N20O80Si135", "method": "A stack is periodic, with two abrupt interfaces on Si(001), and has no native oxide, interlayer, hydrogen or fixed charge. The insulator has just enough extra anions to take the electrons of the faces' cut bonds. The insulator was melted and quenched between the faces by the learned potential PET-MAD, with every mass set to 25 u, under restraints that keep the channel whole, its back bonds free of anions, the anions apart and the film unpolarised. Then r²SCAN relaxed it for up to about eight steps at one k-point, with the channel's inner planes held, and lined up the two sides by the potentials at their atoms. The insulator's edges are medians over 6 cells of the glass alone, which PET-MAD quenched and r²SCAN relaxed. They are from PBE0 with 1/ε∞ of exact exchange, in one snapshot of PET-MAD's zero-point and 300 K vibrations. The channel's edges are HSE06's at r²SCAN's lattice, with the valence edge raised as spin–orbit coupling raises r²SCAN's. The code is our DFT code, but for the channel's lattice and spin–orbit shift and the glass's ε∞, which are VASP's.", "check_against_measurements": {"summary": "This method failed its check, against internal photoemission from one group on 12 channels and photoemission from seven groups on silicon. Between channels, a change in the insulator's conduction edge over the channel's valence edge was 0.68 eV off (root mean square), where 0.5 was allowed and predicting no change gives 0.70. A change of insulator was 0.69 eV off for electrons, against 0.64, and 0.87 for holes, against 0.92. Without silica, both were about twice as far off as predicting no change. Against internal photoemission, the conduction edges of insulators other than silica lay 0.5 eV too low on silicon, on average, and 0.5 eV too high on germanium. Barriers for holes were 0.7 eV too high on average, and Al₂O₃'s and HfO₂'s on silicon 0.9 to 2.3 eV too high. Nine of the alloy channels weren't compared, SiGe among them. The channel's gap, which the barrier for electrons subtracts, is unchecked, as are the density, the permittivity and the bonds.", "properties": {}}, "caveats": ["The potential feels no long-range field, and it sets where the ions near the interface end up, and so the interface's dipole. Melting eight pairs again in r²SCAN moved their mean barriers by up to 0.7 eV, and the standard errors leave that out.", "A stack has a gap if r²SCAN gives it over 0.3 eV at its one k-point. The others are averaged in, and the mean is unsound if they are the majority.", "By our own rule, a cell is partly crystallised if its cations' strongest Bragg peak is over half a perfect crystal's. Glassy ones have 0.15 to 0.4 of it, and some lie between.", "The hybrid's gaps of these glasses can miss those of real films by about 2 eV either way. Silica's is 9.9 eV against a measured 8.9 (Afanas'ev and Stesmans, 2000)."], "against_photoemission": "This very pair wasn't compared. In the check's SiO₂ on Si, the insulator's conduction edge over the channel's valence edge is 0.11 eV below the median of 3 series of measurements (whose values span 0.2 eV), and the barrier for holes is 1.13 eV above the median of 5 series of measurements (whose values span 0.5 eV). Nitrogen moves the valence edge, and this design may miss by another amount.", "this_stack": {"electron_barrier_ev": null, "hole_barrier_ev": null, "r2scan_gap_at_one_k_point_ev": 0.034}, "mean_of_all_stacks": {"electron_barrier_ev": null, "hole_barrier_ev": null, "percent_with_a_gap": 30.0}, "partly_crystallised": false, "strongest_bragg_peak_of_the_cations": 0.222, "mean_atom_of_the_channel_faces": {"bonds_to_insulator_anions": 1.812, "bonds_to_insulator_cations": 0.125, "bonds_along_the_face": 0.25, "share_with_under_four_bonds": 0.062}, "largest_force_left_ev_angstrom": 0.235, "quench_ps": 13.8, "structure_from_learned_potential": {"lattice_angstrom": [[10.88, 0.0, 0.0], [0.0, 10.88, 0.0], [0.0, 0.0, 32.143]], "sites_fractional": [["Si", 0.0287, 0.0127, 0.425], ["Si", 0.2719, 0.1818, 0.4324], ["Si", 0.0348, 0.5219, 0.4189], ["Si", 0.1867, 0.686, 0.4175], ["Si", 0.5553, 0.0292, 0.4201], ["Si", 0.7614, 0.2461, 0.4234], ["Si", 0.5414, 0.5195, 0.4199], ["Si", 0.738, 0.7406, 0.4075], ["Si", 0.1461, 0.3575, 0.3888], ["Si", 0.3936, 0.1125, 0.3787], ["Si", 0.1251, 0.8655, 0.381], ["Si", 0.3727, 0.6173, 0.3846], ["Si", 0.639, 0.3715, 0.3795], ["Si", 0.8929, 0.1275, 0.3819], ["Si", 0.6296, 0.8856, 0.3714], ["Si", 0.8886, 0.6199, 0.3762], ["Si", 0.0114, 0.2557, 0.3403], ["Si", 0.2521, 0.9946, 0.3391], ["Si", 0.0019, 0.7536, 0.3358], ["Si", 0.2508, 0.4933, 0.3411], ["Si", 0.5042, 0.2531, 0.3384], ["Si", 0.7632, 0.0115, 0.3366], ["Si", 0.4911, 0.7497, 0.3389], ["Si", 0.7536, 0.4998, 0.3367], ["Si", 0.125, 0.125, 0.2962], ["Si", 0.375, 0.375, 0.2962], ["Si", 0.125, 0.625, 0.2962], ["Si", 0.375, 0.875, 0.2962], ["Si", 0.625, 0.125, 0.2962], ["Si", 0.875, 0.375, 0.2962], ["Si", 0.625, 0.625, 0.2962], ["Si", 0.875, 0.875, 0.2962], ["Si", 0.0, 0.0, 0.2539], ["Si", 0.25, 0.25, 0.2539], ["Si", 0.0, 0.5, 0.2539], ["Si", 0.25, 0.75, 0.2539], ["Si", 0.5, 0.0, 0.2539], ["Si", 0.75, 0.25, 0.2539], ["Si", 0.5, 0.5, 0.2539], ["Si", 0.75, 0.75, 0.2539], ["Si", 0.125, 0.375, 0.2115], ["Si", 0.375, 0.125, 0.2115], ["Si", 0.125, 0.875, 0.2115], ["Si", 0.375, 0.625, 0.2115], ["Si", 0.625, 0.375, 0.2115], ["Si", 0.875, 0.125, 0.2115], ["Si", 0.625, 0.875, 0.2115], ["Si", 0.875, 0.625, 0.2115], ["Si", 0.0, 0.25, 0.1692], ["Si", 0.25, 0.0, 0.1692], ["Si", 0.0, 0.75, 0.1692], ["Si", 0.25, 0.5, 0.1692], ["Si", 0.5, 0.25, 0.1692], ["Si", 0.75, 0.0, 0.1692], ["Si", 0.5, 0.75, 0.1692], ["Si", 0.75, 0.5, 0.1692], ["Si", 0.125, 0.125, 0.1269], ["Si", 0.375, 0.375, 0.1269], ["Si", 0.125, 0.625, 0.1269], ["Si", 0.375, 0.875, 0.1269], ["Si", 0.625, 0.125, 0.1269], ["Si", 0.875, 0.375, 0.1269], ["Si", 0.625, 0.625, 0.1269], ["Si", 0.875, 0.875, 0.1269], ["Si", 0.9936, 0.0025, 0.0823], ["Si", 0.2533, 0.2498, 0.0809], ["Si", 0.0021, 0.4984, 0.0827], ["Si", 0.24, 0.7556, 0.0838], ["Si", 0.4906, 0.0121, 0.0847], ["Si", 0.7535, 0.2455, 0.083], ["Si", 0.4984, 0.4993, 0.0843], ["Si", 0.7458, 0.7547, 0.0829], ["Si", 0.1236, 0.3704, 0.0375], ["Si", 0.3746, 0.1248, 0.0338], ["Si", 0.1216, 0.8859, 0.0386], ["Si", 0.3683, 0.6279, 0.0449], ["Si", 0.6196, 0.3648, 0.0427], ["Si", 0.8645, 0.1178, 0.0347], ["Si", 0.6162, 0.8931, 0.044], ["Si", 0.8732, 0.6246, 0.0417], ["Si", 0.0248, 0.2149, 0.9947], ["Si", 0.2408, 0.0054, 0.9863], ["Si", 0.9812, 0.7661, 0.9986], ["Si", 0.2718, 0.4868, 0.9985], ["Si", 0.5479, 0.2116, 0.9941], ["Si", 0.687, 0.0324, 0.9905], ["Si", 0.4607, 0.7914, 0.0073], ["Si", 0.7534, 0.4828, 0.0028], ["N", 0.4696, 0.4719, 0.7956], ["Si", 0.4263, 0.0617, 0.5819], ["N", 0.3722, 0.755, 0.7073], ["Si", 0.916, 0.5754, 0.6108], ["N", 0.5222, 0.0723, 0.7106], ["O", 0.5216, 0.6398, 0.6457], ["O", 0.6669, 0.6003, 0.7656], ["O", 0.4079, 0.3886, 0.6266], ["O", 0.3605, 0.6169, 0.5027], ["N", 0.3538, 0.4311, 0.88], ["Si", 0.667, 0.6222, 0.6501], ["O", 0.7668, 0.1233, 0.7296], ["Si", 0.6122, 0.6429, 0.9407], ["O", 0.1721, 0.3725, 0.5975], ["O", 0.0654, 0.7153, 0.961], ["O", 0.3511, 0.3319, 0.7399], ["N", 0.515, 0.9631, 0.467], ["O", 0.3815, 0.4025, 0.9741], ["Si", 0.187, 0.0603, 0.885], ["O", 0.8442, 0.3771, 0.9838], ["O", 0.7138, 0.5223, 0.6823], ["O", 0.0056, 0.1269, 0.7088], ["Si", 0.4018, 0.6284, 0.6821], ["Si", 0.0073, 0.5158, 0.8752], ["O", 0.7948, 0.1101, 0.5705], ["Si", 0.2753, 0.6409, 0.5427], ["Si", 0.6594, 0.0196, 0.7258], ["Si", 0.7402, 0.9153, 0.8135], ["O", 0.4699, 0.73, 0.7876], ["O", 0.4552, 0.5161, 0.7094], ["O", 0.1159, 0.0075, 0.7731], ["O", 0.4923, 0.5726, 0.923], ["N", 0.5432, 0.057, 0.5443], ["O", 0.2965, 0.7813, 0.556], ["O", 0.6154, 0.3537, 0.5801], ["N", 0.7527, 0.8242, 0.4516], ["Si", 0.3888, 0.0387, 0.7283], ["O", 0.956, 0.9673, 0.4668], ["O", 0.7112, 0.7274, 0.916], ["Si", 0.3452, 0.8827, 0.9276], ["O", 0.147, 0.7238, 0.4655], ["N", 0.2641, 0.5724, 0.6531], ["O", 0.0005, 0.5732, 0.6517], ["N", 0.7385, 0.9201, 0.519], ["O", 0.6323, 0.6367, 0.4104], ["O", 0.5812, 0.5663, 0.5466], ["O", 0.6259, 0.3128, 0.6574], ["Si", 0.6226, 0.255, 0.9015], ["O", 0.8869, 0.8746, 0.8961], ["N", 0.6951, 0.9735, 0.9397], ["O", 0.0064, 0.1933, 0.5937], ["O", 0.5929, 0.1251, 0.8809], ["Si", 0.53, 0.307, 0.6201], ["O", 0.1116, 0.779, 0.6405], ["O", 0.6043, 0.3519, 0.7354], ["N", 0.9833, 0.5235, 0.4714], ["O", 0.9211, 0.4585, 0.9109], ["O", 0.0993, 0.6234, 0.8882], ["Si", 0.757, 0.8926, 0.6416], ["O", 0.6531, 0.9154, 0.8533], ["O", 0.3739, 0.9409, 0.7646], ["O", 0.0968, 0.4041, 0.8597], ["O", 0.8416, 0.3138, 0.4613], ["Si", 0.1689, 0.6703, 0.9288], ["N", 0.2382, 0.0001, 0.931], ["N", 0.0275, 0.8404, 0.831], ["O", 0.2318, 0.9761, 0.8439], ["Si", 0.2315, 0.3612, 0.7691], ["O", 0.9451, 0.4436, 0.5901], ["Si", 0.4884, 0.4584, 0.8488], ["Si", 0.6881, 0.009, 0.5597], ["Si", 0.951, 0.9516, 0.8591], ["O", 0.6931, 0.5329, 0.96], ["O", 0.8408, 0.1543, 0.6511], ["Si", 0.2852, 0.4639, 0.6152], ["N", 0.355, 0.876, 0.9816], ["O", 0.1071, 0.912, 0.5754], ["O", 0.1326, 0.1166, 0.9899], ["Si", 0.8951, 0.1005, 0.6089], ["Si", 0.1286, 0.6478, 0.6653], ["N", 0.4675, 0.9057, 0.9012], ["Si", 0.6289, 0.8591, 0.4847], ["Si", 0.8592, 0.87, 0.488], ["N", 0.3178, 0.033, 0.5393], ["O", 0.7683, 0.2717, 0.9115], ["O", 0.9407, 0.7558, 0.5049], ["O", 0.5481, 0.2619, 0.9457], ["Si", 0.685, 0.4741, 0.563], ["O", 0.2673, 0.7641, 0.9104], ["O", 0.7161, 0.9384, 0.6861], ["O", 0.257, 0.0939, 0.7141], ["O", 0.187, 0.5049, 0.7666], ["O", 0.8621, 0.8298, 0.9758], ["Si", 0.4737, 0.4172, 0.7469], ["Si", 0.0151, 0.8347, 0.6073], ["O", 0.5833, 0.3566, 0.8676], ["O", 0.6635, 0.9345, 0.6036], ["Si", 0.0388, 0.3328, 0.5781], ["Si", 0.8775, 0.3393, 0.936], ["Si", 0.2331, 0.3399, 0.862], ["O", 0.9173, 0.5904, 0.8442], ["O", 0.4681, 0.1745, 0.6105], ["Si", 0.2574, 0.9172, 0.5706], ["N", 0.5351, 0.4828, 0.4686], ["O", 0.1466, 0.0994, 0.4384], ["Si", 0.1359, 0.6475, 0.7621], ["Si", 0.046, 0.6542, 0.4956], ["O", 0.6722, 0.9465, 0.7698], ["O", 0.5605, 0.7308, 0.9761], ["O", 0.228, 0.2045, 0.8826], ["O", 0.1281, 0.2621, 0.7547], ["Si", 0.5098, 0.5941, 0.5026], ["Si", 0.3731, 0.4849, 0.9298], ["O", 0.9432, 0.7083, 0.5888], ["O", 0.3488, 0.96, 0.6095], ["O", 0.9906, 0.2473, 0.946], ["N", 0.2213, 0.7689, 0.7815], ["O", 0.0375, 0.0579, 0.8779], ["Si", 0.4334, 0.0536, 0.5034], ["O", 0.8012, 0.7793, 0.8089], ["O", 0.3691, 0.1619, 0.4715], ["O", 0.1283, 0.6157, 0.5352], ["O", 0.562, 0.592, 0.8488], ["O", 0.2714, 0.3171, 0.8145], ["O", 0.7523, 0.5552, 0.6043], ["N", 0.2427, 0.5507, 0.9504], ["O", 0.0095, 0.3327, 0.5267], ["Si", 0.6944, 0.3795, 0.6972], ["Si", 0.5582, 0.6122, 0.7973], ["O", 0.3223, 0.5391, 0.574], ["Si", 0.366, 0.7892, 0.758], ["Si", 0.126, 0.119, 0.7401], ["Si", 0.7883, 0.8484, 0.9321], ["O", 0.1211, 0.6713, 0.7129], ["O", 0.752, 0.7428, 0.6458], ["Si", 0.9333, 0.7169, 0.8171], ["Si", 0.593, 0.9803, 0.8944], ["Si", 0.869, 0.1825, 0.7004], ["O", 0.6561, 0.1388, 0.4328], ["O", 0.995, 0.6594, 0.7757], ["O", 0.8518, 0.0104, 0.8263], ["N", 0.903, 0.9396, 0.6202], ["O", 0.5577, 0.7354, 0.4943], ["O", 0.7895, 0.4503, 0.5272], ["Si", 0.1576, 0.8967, 0.8076], ["O", 0.835, 0.3292, 0.7023], ["Si", 0.9046, 0.4025, 0.4981]]}, "structure_after_r2scan": {"lattice_angstrom": [[10.88, 0.0, 0.0], [0.0, 10.88, 0.0], [0.0, 0.0, 32.143]], "sites_fractional": [["Si", 0.0208, 0.0101, 0.428], ["Si", 0.2615, 0.179, 0.4349], ["Si", 0.0267, 0.5191, 0.4211], ["Si", 0.1783, 0.684, 0.4196], ["Si", 0.55, 0.0276, 0.4225], ["Si", 0.7532, 0.2428, 0.4257], ["Si", 0.5345, 0.5158, 0.4227], ["Si", 0.7312, 0.7361, 0.4099], ["Si", 0.1429, 0.357, 0.3905], ["Si", 0.3882, 0.1125, 0.381], ["Si", 0.1213, 0.8652, 0.3826], ["Si", 0.3671, 0.6191, 0.3855], ["Si", 0.634, 0.3698, 0.3807], ["Si", 0.8879, 0.1267, 0.3834], ["Si", 0.6267, 0.8849, 0.3734], ["Si", 0.8841, 0.6189, 0.3775], ["Si", 0.0095, 0.2532, 0.3416], ["Si", 0.2502, 0.9934, 0.3401], ["Si", 0.9995, 0.7517, 0.3368], ["Si", 0.2488, 0.4922, 0.3416], ["Si", 0.5011, 0.2505, 0.3392], ["Si", 0.7603, 0.009, 0.3375], ["Si", 0.4902, 0.7487, 0.3398], ["Si", 0.7509, 0.4979, 0.3378], ["Si", 0.125, 0.125, 0.2962], ["Si", 0.375, 0.375, 0.2962], ["Si", 0.125, 0.625, 0.2962], ["Si", 0.375, 0.875, 0.2962], ["Si", 0.625, 0.125, 0.2962], ["Si", 0.875, 0.375, 0.2962], ["Si", 0.625, 0.625, 0.2962], ["Si", 0.875, 0.875, 0.2962], ["Si", 0.0, 0.0, 0.2539], ["Si", 0.25, 0.25, 0.2539], ["Si", 0.0, 0.5, 0.2539], ["Si", 0.25, 0.75, 0.2539], ["Si", 0.5, 0.0, 0.2539], ["Si", 0.75, 0.25, 0.2539], ["Si", 0.5, 0.5, 0.2539], ["Si", 0.75, 0.75, 0.2539], ["Si", 0.125, 0.375, 0.2115], ["Si", 0.375, 0.125, 0.2115], ["Si", 0.125, 0.875, 0.2115], ["Si", 0.375, 0.625, 0.2115], ["Si", 0.625, 0.375, 0.2115], ["Si", 0.875, 0.125, 0.2115], ["Si", 0.625, 0.875, 0.2115], ["Si", 0.875, 0.625, 0.2115], ["Si", 0.0, 0.25, 0.1692], ["Si", 0.25, 0.0, 0.1692], ["Si", 0.0, 0.75, 0.1692], ["Si", 0.25, 0.5, 0.1692], ["Si", 0.5, 0.25, 0.1692], ["Si", 0.75, 0.0, 0.1692], ["Si", 0.5, 0.75, 0.1692], ["Si", 0.75, 0.5, 0.1692], ["Si", 0.125, 0.125, 0.1269], ["Si", 0.375, 0.375, 0.1269], ["Si", 0.125, 0.625, 0.1269], ["Si", 0.375, 0.875, 0.1269], ["Si", 0.625, 0.125, 0.1269], ["Si", 0.875, 0.375, 0.1269], ["Si", 0.625, 0.625, 0.1269], ["Si", 0.875, 0.875, 0.1269], ["Si", 0.9898, 0.0069, 0.0834], ["Si", 0.2513, 0.2511, 0.0823], ["Si", 0.0034, 0.4988, 0.0855], ["Si", 0.241, 0.7554, 0.0846], ["Si", 0.4921, 0.0082, 0.0847], ["Si", 0.7511, 0.2463, 0.0843], ["Si", 0.4966, 0.5012, 0.0849], ["Si", 0.7462, 0.7552, 0.0839], ["Si", 0.1205, 0.3738, 0.0406], ["Si", 0.3754, 0.1283, 0.0369], ["Si", 0.1147, 0.8832, 0.0425], ["Si", 0.366, 0.6275, 0.0446], ["Si", 0.6136, 0.3617, 0.045], ["Si", 0.8584, 0.1186, 0.0361], ["Si", 0.6154, 0.8861, 0.0431], ["Si", 0.8799, 0.6265, 0.046], ["Si", 0.0185, 0.2218, 1.0], ["Si", 0.2231, 0.006, 0.9891], ["Si", 0.9848, 0.7608, 0.9997], ["Si", 0.2675, 0.4828, 0.0012], ["Si", 0.548, 0.2087, 0.9948], ["Si", 0.6868, 0.0288, 0.9924], ["Si", 0.4517, 0.7941, 0.0062], ["Si", 0.7518, 0.4889, 0.012], ["N", 0.4608, 0.4698, 0.7989], ["Si", 0.4139, 0.0563, 0.5834], ["N", 0.3586, 0.7507, 0.71], ["Si", 0.9028, 0.568, 0.6134], ["N", 0.5107, 0.0691, 0.7135], ["O", 0.5074, 0.6333, 0.6485], ["O", 0.6577, 0.6015, 0.777], ["O", 0.3935, 0.3836, 0.6294], ["O", 0.349, 0.6072, 0.5051], ["N", 0.3472, 0.4172, 0.8841], ["Si", 0.6535, 0.6162, 0.6512], ["O", 0.7562, 0.1153, 0.7325], ["Si", 0.6004, 0.6405, 0.9442], ["O", 0.1567, 0.3693, 0.6007], ["O", 0.0833, 0.719, 0.9651], ["O", 0.3421, 0.3279, 0.7441], ["N", 0.5067, 0.9594, 0.469], ["O", 0.3689, 0.3851, 0.9789], ["Si", 0.166, 0.0581, 0.8873], ["O", 0.8379, 0.3892, 0.9879], ["O", 0.6986, 0.52, 0.6853], ["O", 0.9922, 0.125, 0.7112], ["Si", 0.3875, 0.6237, 0.684], ["Si", 0.0111, 0.5288, 0.8806], ["O", 0.782, 0.1052, 0.5729], ["Si", 0.2637, 0.6353, 0.5445], ["Si", 0.6474, 0.0131, 0.7275], ["Si", 0.7193, 0.9096, 0.8165], ["O", 0.4516, 0.7316, 0.7914], ["O", 0.4426, 0.5171, 0.7138], ["O", 0.1045, 0.0117, 0.7763], ["O", 0.5056, 0.5334, 0.9304], ["N", 0.5315, 0.0531, 0.5466], ["O", 0.2876, 0.7748, 0.5584], ["O", 0.6025, 0.3495, 0.5827], ["N", 0.7434, 0.8145, 0.455], ["Si", 0.376, 0.0336, 0.7286], ["O", 0.9453, 0.964, 0.4693], ["O", 0.7047, 0.7173, 0.9191], ["Si", 0.3375, 0.9005, 0.9308], ["O", 0.1398, 0.7201, 0.4681], ["N", 0.2494, 0.5651, 0.6572], ["O", 0.9855, 0.5665, 0.655], ["N", 0.7277, 0.9138, 0.5217], ["O", 0.6268, 0.6317, 0.4139], ["O", 0.5673, 0.5628, 0.5497], ["O", 0.6082, 0.3086, 0.6603], ["Si", 0.6335, 0.264, 0.9028], ["O", 0.8803, 0.8664, 0.898], ["N", 0.6927, 0.9637, 0.9426], ["O", 0.9949, 0.1872, 0.5968], ["O", 0.6308, 0.1301, 0.8832], ["Si", 0.5151, 0.3019, 0.6219], ["O", 0.0967, 0.7736, 0.6438], ["O", 0.5957, 0.3531, 0.7388], ["N", 0.9733, 0.5205, 0.4739], ["O", 0.9381, 0.4831, 0.9219], ["O", 0.1116, 0.6338, 0.8898], ["Si", 0.7443, 0.8871, 0.6432], ["O", 0.6298, 0.9068, 0.857], ["O", 0.3567, 0.9394, 0.7662], ["O", 0.0892, 0.4089, 0.8658], ["O", 0.8291, 0.3098, 0.4646], ["Si", 0.1833, 0.6725, 0.931], ["N", 0.2101, 0.9961, 0.9348], ["N", 0.0119, 0.8421, 0.8318], ["O", 0.2148, 0.9715, 0.8479], ["Si", 0.2199, 0.359, 0.7713], ["O", 0.9278, 0.4333, 0.5948], ["Si", 0.4768, 0.4532, 0.8521], ["Si", 0.6758, 0.0041, 0.5616], ["Si", 0.9341, 0.9496, 0.8603], ["O", 0.6818, 0.573, 0.979], ["O", 0.8266, 0.1467, 0.6531], ["Si", 0.2707, 0.4593, 0.6177], ["N", 0.3442, 0.8946, 0.9867], ["O", 0.0967, 0.904, 0.578], ["O", 0.128, 0.1219, 0.9984], ["Si", 0.883, 0.0936, 0.6107], ["Si", 0.1134, 0.6419, 0.6679], ["N", 0.4517, 0.9695, 0.9098], ["Si", 0.6186, 0.8535, 0.4868], ["Si", 0.8487, 0.8657, 0.4903], ["N", 0.3074, 0.0258, 0.5408], ["O", 0.7737, 0.3038, 0.9136], ["O", 0.9327, 0.7537, 0.508], ["O", 0.5553, 0.2629, 0.947], ["Si", 0.6714, 0.4694, 0.5647], ["O", 0.2882, 0.7662, 0.9161], ["O", 0.7045, 0.9308, 0.6886], ["O", 0.244, 0.0917, 0.7158], ["O", 0.1783, 0.5035, 0.7704], ["O", 0.8623, 0.8161, 0.977], ["Si", 0.4635, 0.4148, 0.7495], ["Si", 0.0031, 0.8278, 0.6092], ["O", 0.58, 0.3573, 0.8688], ["O", 0.6507, 0.9313, 0.6059], ["Si", 0.0246, 0.327, 0.5806], ["Si", 0.8834, 0.3584, 0.9409], ["Si", 0.2211, 0.3359, 0.865], ["O", 0.9115, 0.5991, 0.8525], ["O", 0.4547, 0.1683, 0.613], ["Si", 0.2465, 0.911, 0.5718], ["N", 0.5284, 0.4785, 0.4715], ["O", 0.1387, 0.0942, 0.4435], ["Si", 0.1216, 0.6438, 0.7646], ["Si", 0.0363, 0.6516, 0.4975], ["O", 0.655, 0.9409, 0.7726], ["O", 0.5145, 0.7445, 0.964], ["O", 0.2091, 0.2017, 0.8865], ["O", 0.1167, 0.261, 0.7567], ["Si", 0.4988, 0.5901, 0.5048], ["Si", 0.3729, 0.4662, 0.9337], ["O", 0.9311, 0.7003, 0.5916], ["O", 0.336, 0.9554, 0.6114], ["O", 0.9893, 0.2578, 0.9513], ["N", 0.2053, 0.7671, 0.7842], ["O", 0.0171, 0.0575, 0.8803], ["Si", 0.4235, 0.0488, 0.5048], ["O", 0.785, 0.7748, 0.814], ["O", 0.3594, 0.1594, 0.4742], ["O", 0.1162, 0.6124, 0.5378], ["O", 0.5314, 0.5953, 0.8548], ["O", 0.2554, 0.3148, 0.8174], ["O", 0.7374, 0.5489, 0.6072], ["N", 0.2502, 0.5491, 0.953], ["O", 0.9952, 0.3306, 0.5297], ["Si", 0.681, 0.3756, 0.6987], ["Si", 0.5365, 0.6151, 0.8031], ["O", 0.3087, 0.5373, 0.5775], ["Si", 0.3489, 0.7878, 0.7601], ["Si", 0.1136, 0.1186, 0.7412], ["Si", 0.7839, 0.8378, 0.9339], ["O", 0.1037, 0.6665, 0.7159], ["O", 0.7375, 0.7374, 0.6483], ["Si", 0.9201, 0.7157, 0.8201], ["Si", 0.5942, 0.9913, 0.8974], ["Si", 0.8543, 0.1768, 0.7019], ["O", 0.6497, 0.1364, 0.4373], ["O", 0.982, 0.6489, 0.7808], ["O", 0.8271, 0.0068, 0.8308], ["N", 0.8915, 0.9329, 0.6228], ["O", 0.5437, 0.7328, 0.4979], ["O", 0.7791, 0.4492, 0.5301], ["Si", 0.1431, 0.8972, 0.8088], ["O", 0.8203, 0.3232, 0.7044], ["Si", 0.8928, 0.4008, 0.5001]]}, "definitions": "The barrier for holes is the channel's valence edge less the insulator's, and that for electrons is the insulator's conduction edge less the channel's. By our own rule, the glass's valence edge passes over one filled level for every 20 anions, which in oxides usually puts it 0.2 to 0.7 eV under the highest, and with nitrogen can put it further. Its conduction edge passes over up to as many empty levels that are spread over fewer than ten atoms.", "notes_on_the_results": {"why_null": "Most of this design's stacks have no gap, so charge can cross their interfaces and pin the line-up. The mean barriers are left null, as are those of each stack with no gap."}, "run_times": ["r²SCAN and HSE06 on the channel's crystal in our DFT code (8 atoms): 26 s on 16 vCPUs (Intel Xeon).", "melt, quench and vibrations of the glass with PET-MAD, 6 runs (121 atoms): 1,526 to 1,768 s each on 4 vCPUs (Intel Xeon).", "r²SCAN relaxation of the glass in our DFT code, 6 runs (121 atoms): 119 to 493 s each on 16 vCPUs (AMD EPYC, Intel Xeon).", "levels of the glass in our DFT code, once with HSE06 and twice with dielectric-dependent PBE0, 6 runs (121 atoms): 172 to 542 s each on 16 vCPUs (AMD EPYC, Intel Xeon).", "melt and quench of the insulator on the channel with PET-MAD, 10 runs (235 atoms): 713 to 1,430 s each on 16 vCPUs (AMD EPYC, Intel Xeon).", "r²SCAN relaxation of the stack in our DFT code, 10 runs (235 atoms): 119 to 239 s each on 16 vCPUs (AMD EPYC, Intel Xeon)."]}